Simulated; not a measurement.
{"formula": "Tm3Au3Sb4", "space_group": "I-43d", "property": "orbital make-up of the electronic states", "method": {"name": "r²SCAN, with Löwdin's projections of the states", "program": "our DFT code", "known_error": "In our tests on 61 crystals, our DFT code and VASP agreed within 0.05 eV on a centre and 1 point on a share nine times in ten, but another choice of orbitals often changes a share by 10 to 60% of itself, and typically moves a centre by 0.1 eV, or by 0.3 for an early metal's d and 0.7 for a metal's p."}, "notes": ["Our DFT code projects the states on free atoms' orbitals, made orthogonal by Löwdin's method, and our own script averages over energy, so counts and shares are approximate.", "A shell's centre is the mean energy of the middle 80% of its filled states, over all its element's atoms, and its marks are the means around their 10% and 90% points. Its count includes its share of the bonds, so a formally empty shell has one too.", "Energies are from the valence-band top, and states are counted down to −12 eV, or −17 for Tm 5d, Sb 5s and Sb 5p. A shell may have gaps between its marks, so its centre is a mean and needn't be a level. Weight in a distant band can pull a mark far out, and the centre too.", "The shares of the highest filled and the lowest empty state are means over any states that are degenerate with them. Those within 0.3 eV can differ, since a flatter band nearby can outweigh that state.", "The rest of the states lies in shells that aren't named, such as most elements' outer s, or in no orbital, as between the atoms. Most metals' empty p shells aren't projected on, so their neighbours' counts and shares take in part of that weight.", "The d shell of Tm is wide enough to take in part of the neighbours' states, so its weight in the filled states can be too high.", "These states are calculated without spin–orbit coupling, which would split Au 5d and Sb 5p.", "The remaining notes are on the crystal's structure and ground state.", "Tm is calculated as trivalent, with its 4f electrons held in the core, so their moment and levels are left out. Its PAW file is pslibrary's, regenerated with an added f projector that was set by agreement with VASP.", "Tm's empty 4f level may really lie below the conduction band, and narrow the gap.", "The ground state's values with spin–orbit coupling are our DFT code's without it, plus the changes that VASP finds in r²SCAN, since our DFT code can't add it with our PAW files that hold 4f electrons in the core."], "caution": "The crystal's structure or ground state is in some doubt; see the notes after the results.", "structure": {"cell": {"a": 9.811}, "sites": [["Tm", "12a", 0.375, 0, 0.25], ["Au", "12b", 0.875, 0, 0.25], ["Sb", "16c", 0.0885, 0.0885, 0.0885]], "relaxed_in": "r²SCAN", "starting_structure": "a calculated one from the Materials Project"}, "values": {"filled_shells": {"Tm 5d": {"electrons_per_atom": 2.1, "centre_eV": -2.75, "lower_mark_eV": null, "upper_mark_eV": -0.4}, "Au 5d": {"electrons_per_atom": 9.6, "centre_eV": -5.36, "lower_mark_eV": -6.1, "upper_mark_eV": -3.9}, "Sb 5s": {"electrons_per_atom": 1.6, "centre_eV": -9.29, "lower_mark_eV": -10.9, "upper_mark_eV": -3.6}, "Sb 5p": {"electrons_per_atom": 3.7, "centre_eV": -2.82, "lower_mark_eV": -6.2, "upper_mark_eV": -0.5}}, "shares_within_0.3_eV_of_the_valence_band_top_percent": {"Sb 5p": 56, "Tm 5d": 29, "Au 5d": 6, "Sb 5s": 1, "the rest": 8}, "shares_within_0.3_eV_of_the_conduction_band_bottom_percent": {"Tm 5d": 43, "Sb 5p": 23, "Au 5d": 7, "Sb 5s": 5, "the rest": 22}, "shares_of_the_highest_filled_state_percent": {"Sb 5p": 52, "Tm 5d": 37, "Au 5d": 4, "Sb 5s": 1, "the rest": 7}, "shares_of_the_lowest_empty_state_percent": {"Tm 5d": 50, "Sb 5p": 25, "Au 5d": 10, "the rest": 16}}, "ground_state": {"method": "r²SCAN", "program": "our DFT code", "energy_above_hull_meV_per_atom": 0, "magnetic_order_without_4f_moments": "none"}, "notes_on_the_results": {"notes": ["Part of Tm 5d lies far down, among the s bands, which pull its lower mark down to −8.0 eV, so that isn't given as a value.", "The remaining notes are on the crystal's structure and ground state.", "Without spin–orbit coupling, a narrow gap in r²SCAN of a compound of Sb, Te, Hg or Tl can be too wide as well as too narrow."]}, "run_times": {"this_property": ["Our DFT code, r²SCAN single point with density of states (20 atoms, 5×5×5 k-mesh, 8×8×8 k-mesh for the density of states): 67 s on 16 vCPUs (AMD EPYC)."]}}